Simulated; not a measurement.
{"formula": "InTeS", "space_group": "P2_1/c", "property": "dielectric response", "method": {"name": "r²SCAN perturbation theory for the field, and r²SCAN+rVV10 finite displacements for the vibrations, at 0 K", "program": "dft", "known_error": "In our tests against measurements, in r²SCAN, electronic permittivities of main-group and closed-shell compounds were typically 4% too high (65 crystals)."}, "notes": ["The indices and the reflectance, at normal incidence, hold well below the gap and above the vibrations, and the polarisability is by Clausius and Mossotti's relation. A single permittivity is a mean over directions, and the single index and the reflectance follow from the mean electronic permittivity. The principal indices are listed lowest first, and the birefringence is their spread.", "Tensors have x along a and y in the plane of a and b, and a Born tensor is that of the atom at its site's listed position, with a row for each direction of the field.", "The listed frequencies are harmonic, at Γ and transverse, with each degenerate set given once, and a negative one is imaginary. Stability away from Γ wasn't calculated.", "The values leave out spin–orbit coupling."], "caution": "Some of these results are doubtful; see the notes after them.", "structure": {"cell": {"a": 7.084, "b": 5.665, "c": 8.256, "beta": 90.53}, "sites": [["In", "4e", 0.1486, 0.1935, 0.3741], ["Te", "4e", 0.4785, 0.684, 0.6165], ["S", "4e", 0.0533, 0.7498, 0.8772]], "relaxed_in": "r²SCAN+rVV10", "starting_structure": "a calculated one from the Alexandria database"}, "values": {"static_permittivity": null, "electronic_permittivity": 11.0, "ionic_permittivity": null, "refractive_index": 3.32, "principal_refractive_indices": [3.002, 3.442, 3.489], "birefringence": 0.487, "reflectance_below_the_gap": 0.288, "electronic_polarisability_Å3_per_formula_unit": 15.2, "static_permittivity_tensor": null, "electronic_permittivity_tensor": [[9.14, 0, 0.6], [0, 12.2, 0], [0.6, 0, 11.7]], "born_charges_e": [{"site": "In", "mean": 3.3, "tensor": [[3.31, 0.29, -0.05], [0.75, 3.5, -0.32], [-0.11, 0.08, 3.09]]}, {"site": "Te", "mean": -0.78, "tensor": [[-1.33, -0.33, 0.08], [-0.43, -0.72, 1.35], [0.01, 2.44, -0.29]]}, {"site": "S", "mean": -2.52, "tensor": [[-1.98, 0.24, -0.03], [0.45, -2.78, -0.01], [0.1, 0.11, -2.8]]}], "infrared_active_frequencies_cm-1": [-14, 41, 43, 55, 69, 72, 99, 158, 172, 189, 239, 248, 251, 269, 304], "permittivity_that_each_adds": null, "other_optical_frequencies_cm-1": [44, 51, 74, 74, 80, 83, 90, 106, 142, 150, 180, 187, 238, 246, 246, 277, 303, 322], "highest_polar_longitudinal_frequency_cm-1": 304}, "ground_state": {"method": "r²SCAN+rVV10", "program": "dft", "energy_above_hull_meV_per_atom": 58, "magnetic_order": "none"}, "notes_on_the_results": {"notes": ["The least direct gap is only 0.66 eV in r²SCAN, whose gaps are usually too narrow, so the electronic permittivity and the figures that follow from it may be too large. In our tests r²SCAN's ε∞ was 7% above measurement in GaAs, but 29% in Cu₂O, whose band edge has d states.", "The static permittivity is too unsure to count as a result. A polar vibration, at 14i cm⁻¹, is too near zero to tell whether the crystal would distort, since for such a vibration a real frequency under 20 cm⁻¹ can't be told from an imaginary one. From the electrons and the real vibrations alone, the static permittivity would be 26.5 along b, and from 11.7 to 15.8 in the plane of a and c, with a mean of 18.0.", "The lowest optical vibration's kinetic energy is 99% Te, and the highest one's 92% S.", "With so narrow a gap the electronic permittivity can be far off.", "The structure's symmetry forbids piezoelectricity.", "The remaining notes are on the crystal's structure and ground state.", "In r²SCAN+rVV10, a gap as narrow as this crystal's is often half the real one, or less."]}, "run_times": {"this_property": ["r²SCAN+rVV10 finite-difference Γ-point phonons with their ground state, 2 runs (12 atoms): 3.2 min (120 k-points) and 12 min (480 k-points) on 16 vCPUs (AMD EPYC).", "r²SCAN DFPT permittivity and Born charges with their ground state (12 atoms, 120 k-points, further k-points of its own for the field's response): 8.1 min on 4 vCPUs (Intel Xeon 6975P-C).", "Together these used 4.6 vCPU-hours."]}}